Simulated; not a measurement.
{"formula": "C12H14N4S2", "space_group": "P-1", "property": "phonon spectrum", "method": {"name": "harmonic phonons by finite displacements in r²SCAN+rVV10", "program": "The DFT code for the forces and phonopy 4.13 for the interpolation, with our own scripts for the force constants and sums", "known_error": "In our tests of r²SCAN on insulators without moments, the highest optical frequency at Γ, without any longitudinal shift, was typically 1.3% from the measured one (91 crystals) and the entropy at 298 K 1.2% (62), with nine in ten within about 6 and 4%, but one soft polar mode was 30% too low."}, "notes": ["The force constants are from frozen waves at 8 distinct wavevectors, on a superlattice that is at least 10 Å across.", "The LO–TO splitting is from Born charges and ε∞ found by perturbation theory with r²SCAN.", "The sums over the modes are given whether or not the crystal survives to each temperature, and leave out anharmonicity and thermal expansion.", "The low modes, which move whole molecules or free atoms against one another, weren't tested against measurement.", "An instability between the calculated wavevectors could be missed, as could a weak one to a uniform strain.", "The Debye temperature is that of a Debye spectrum with the same mean frequency, and can lie far from the usual one, which rests on the sound waves.", "The dispersion's lines are in the reciprocal axes of the conventional cell, and run from Γ up to the wave that doubles the primitive cell. A point with * is interpolated, which is least sure for the lowest branches, and can make a real mode imaginary. At ζ = 0 the longitudinal modes have their shift for that direction. Only the lowest and the highest modes are listed, and … stands for the rest.", "Wavevectors q are in the reciprocal axes of the conventional cell.", "The remaining notes are on the crystal's structure and ground state.", "In a crystal of molecules, the gap in r²SCAN+rVV10 was typically 35 to 45% narrower than by G₀W₀ in our tests."], "caution": "Some of these results are doubtful; see the notes after them.", "values": {"has_imaginary_modes": null, "highest_frequency_cm-1": 3201, "optical_frequencies_at_gamma_cm-1": [68, 73, 76, 85, 99, 103, 109, 126, 144, 157, 157, 180, 198, 209, 229, 236, 319, 329, 398, 402, 409, 446, 454, 460, 481, 481, 634, 637, 720, 731, 738, 760, 768, 774, 789, 792, 815, 816, 867, 993, 997, 1012, 1012, 1025, 1025, 1029, 1046, 1054, 1070, 1083, 1088, 1112, 1116, 1129, 1192, 1215, 1223, 1259, 1261, 1266, 1280, 1285, 1296, 1314, 1322, 1336, 1370, 1412, 1414, 1434, 1438, 1455, 1456, 1474, 1487, 1572, 1574, 1593, 1595, 3011, 3017, 3025, 3031, 3046, 3063, 3086, 3089, 3113, 3115, 3124, 3127, 3201, 3201], "frequencies_at_zone_boundary_cm-1": {"q = (1/2, 1/2, 0)": [31, 52, 69, 73, 74, 82, 88, 91, 93, 105, 118, 139, 161, 165, 173, 189, 212, 233, 239, 320, 331, 394, 395, 402, 448, 454, 462, 482, 486, 635, 637, 723, 731, 736, 759, 768, 770, 791, 792, 816, 819, 869, 994, 994, 1011, 1012, 1023, 1024, 1029, 1043, 1054, 1072, 1088, 1088, 1112, 1115, 1129, 1196, 1206, 1222, 1259, 1262, 1265, 1275, 1291, 1295, 1315, 1321, 1331, 1366, 1413, 1414, 1433, 1435, 1455, 1456, 1470, 1490, 1574, 1577, 1592, 1593, 3011, 3017, 3026, 3032, 3044, 3065, 3085, 3089, 3113, 3115, 3124, 3127, 3201, 3201], "q = (0, 0, 1/2)": [34, 39, 44, 49, 60, 61, 87, 88, 107, 111, 123, 141, 165, 176, 184, 192, 210, 227, 233, 324, 328, 398, 399, 410, 444, 454, 461, 479, 482, 634, 637, 722, 730, 734, 762, 770, 774, 789, 790, 815, 816, 869, 993, 997, 1012, 1012, 1025, 1025, 1029, 1046, 1054, 1071, 1083, 1088, 1109, 1114, 1135, 1207, 1212, 1226, 1259, 1263, 1264, 1278, 1291, 1292, 1313, 1322, 1336, 1370, 1416, 1426, 1432, 1439, 1456, 1456, 1474, 1488, 1572, 1574, 1595, 1600, 3011, 3017, 3025, 3031, 3046, 3064, 3086, 3089, 3113, 3115, 3124, 3127, 3201, 3201], "q = (0, 1/2, 0)": [39, 45, 49, 54, 70, 76, 78, 96, 103, 117, 125, 142, 158, 160, 185, 198, 203, 225, 238, 324, 328, 397, 404, 404, 448, 454, 459, 479, 483, 636, 637, 721, 731, 738, 761, 769, 773, 791, 792, 815, 818, 867, 995, 995, 1012, 1012, 1024, 1025, 1029, 1046, 1054, 1069, 1085, 1087, 1113, 1115, 1131, 1198, 1204, 1224, 1258, 1261, 1267, 1282, 1287, 1297, 1315, 1322, 1334, 1370, 1412, 1414, 1435, 1437, 1455, 1456, 1474, 1488, 1573, 1575, 1594, 1595, 3011, 3017, 3026, 3031, 3046, 3063, 3085, 3089, 3113, 3115, 3124, 3127, 3201, 3201], "q = (0, 1/2, 1/2)": [42, 42, 49, 53, 66, 73, 80, 85, 95, 122, 125, 147, 165, 172, 181, 194, 209, 225, 234, 325, 327, 396, 404, 404, 446, 454, 459, 477, 484, 635, 637, 723, 730, 733, 764, 768, 775, 790, 791, 816, 816, 868, 993, 994, 1012, 1012, 1024, 1025, 1030, 1046, 1053, 1070, 1085, 1087, 1108, 1114, 1138, 1204, 1207, 1220, 1259, 1262, 1267, 1278, 1292, 1293, 1314, 1322, 1334, 1370, 1417, 1421, 1434, 1435, 1455, 1456, 1474, 1488, 1573, 1574, 1593, 1596, 3011, 3017, 3026, 3031, 3046, 3064, 3085, 3089, 3113, 3115, 3124, 3127, 3201, 3201], "q = (1/2, 0, 0)": [44, 50, 56, 63, 79, 85, 94, 99, 101, 106, 118, 134, 163, 167, 178, 188, 206, 228, 240, 323, 330, 391, 397, 398, 449, 454, 460, 484, 484, 634, 638, 724, 730, 737, 760, 767, 771, 789, 794, 816, 818, 867, 994, 995, 1011, 1012, 1023, 1023, 1029, 1043, 1054, 1072, 1089, 1090, 1112, 1115, 1131, 1199, 1202, 1222, 1259, 1262, 1267, 1277, 1287, 1297, 1315, 1321, 1329, 1367, 1412, 1414, 1432, 1436, 1455, 1455, 1470, 1490, 1573, 1578, 1591, 1594, 3011, 3017, 3025, 3032, 3044, 3065, 3085, 3089, 3113, 3115, 3124, 3127, 3201, 3201], "q = (1/2, 1/2, 1/2)": [47, 53, 64, 65, 73, 76, 82, 94, 96, 104, 111, 129, 168, 174, 186, 191, 213, 229, 236, 323, 330, 394, 394, 402, 444, 453, 463, 480, 487, 635, 637, 723, 732, 734, 760, 766, 772, 791, 792, 817, 817, 869, 993, 993, 1012, 1012, 1023, 1024, 1029, 1043, 1051, 1071, 1088, 1088, 1108, 1118, 1134, 1202, 1207, 1220, 1259, 1261, 1266, 1275, 1291, 1295, 1314, 1321, 1331, 1367, 1413, 1416, 1433, 1434, 1455, 1456, 1470, 1491, 1575, 1576, 1591, 1595, 3011, 3017, 3026, 3032, 3044, 3065, 3085, 3089, 3113, 3115, 3124, 3127, 3201, 3201], "q = (1/2, 0, 1/2)": [48, 55, 59, 68, 73, 83, 86, 87, 96, 108, 116, 136, 167, 169, 187, 189, 212, 228, 236, 326, 329, 392, 395, 399, 447, 453, 460, 482, 486, 634, 638, 724, 731, 733, 762, 768, 772, 789, 793, 816, 818, 868, 993, 993, 1012, 1012, 1022, 1024, 1030, 1043, 1051, 1071, 1088, 1090, 1109, 1117, 1137, 1201, 1208, 1220, 1260, 1262, 1266, 1274, 1293, 1294, 1314, 1321, 1329, 1368, 1413, 1416, 1431, 1435, 1454, 1456, 1470, 1491, 1574, 1576, 1590, 1595, 3011, 3017, 3025, 3032, 3044, 3065, 3085, 3089, 3113, 3115, 3124, 3127, 3201, 3201]}, "dispersion_cm-1": {"(ζ, 0, 0)": {"ζ = 0": [0, 0, 0, 68, 74, 76, 85, 99, 103, 109, 126, 145, 157, 157, 181, 198, 209, "…", 3115, 3124, 3127, 3201, 3201], "ζ = 1/4*": [29, 35, 56, 65, 78, 82, 92, 94, 99, 109, 116, 140, 159, 162, 179, "…", 3115, 3124, 3127, 3201, 3201], "ζ = 1/2": [44, 50, 56, 63, 79, 85, 94, 99, 101, 106, 118, 134, 163, 167, 178, "…", 3115, 3124, 3127, 3201, 3201]}, "(0, ζ, 0)": {"ζ = 0": [0, 0, 0, 68, 73, 76, 85, 99, 103, 109, 126, 147, 157, 158, 181, 198, 209, "…", 3115, 3124, 3127, 3201, 3201], "ζ = 1/4*": [23, 26, 41, 62, 69, 78, 82, 98, 101, 115, 126, 143, 158, 159, 183, "…", 3115, 3124, 3127, 3201, 3201], "ζ = 1/2": [39, 45, 49, 54, 70, 76, 78, 96, 103, 117, 125, 142, 158, 160, 185, "…", 3115, 3124, 3127, 3201, 3201]}, "(0, 0, ζ)": {"ζ = 0": [0, 0, 0, 68, 73, 76, 85, 99, 103, 109, 126, 145, 157, 157, 180, 198, 209, "…", 3115, 3124, 3127, 3201, 3201], "ζ = 1/4*": [14, 25, 34, 60, 63, 72, 86, 93, 108, 108, 125, 142, 160, 171, 180, "…", 3115, 3124, 3127, 3201, 3201], "ζ = 1/2": [34, 39, 44, 49, 60, 61, 87, 88, 107, 111, 123, 141, 165, 176, 184, "…", 3115, 3124, 3127, 3201, 3201]}}, "density_of_states": {"bin_width_cm-1": 200, "percent_of_modes": [17, 7, 6, 10, 5, 14, 13, 12, 0, 0, 0, 0, 0, 0, 0, 12, 2]}, "mean_frequency_cm-1": 1145, "mean_frequency_by_element_cm-1": {"C": 826, "H": 1672, "N": 679, "S": 309}, "debye_temperature_of_the_mean_frequency_K": 2197, "widest_gap_cm-1": 1411, "branch_groups": [{"branches": 12, "range_cm-1": [0, 148], "kinetic_energy_percent": {"C": 52, "N": 21, "S": 19}}, {"branches": 5, "range_cm-1": [157, 213], "kinetic_energy_percent": {"C": 46, "H": 20, "N": 19, "S": 15}}, {"branches": 2, "range_cm-1": [224, 240], "kinetic_energy_percent": {"C": 51, "H": 34}}, {"branches": 2, "range_cm-1": [319, 331], "kinetic_energy_percent": {"C": 65, "H": 17, "N": 13}}, {"branches": 3, "range_cm-1": [391, 410], "kinetic_energy_percent": {"N": 39, "C": 33, "H": 14, "S": 14}}, {"branches": 3, "range_cm-1": [444, 463], "kinetic_energy_percent": {"S": 52, "C": 29}}, {"branches": 2, "range_cm-1": [477, 487], "kinetic_energy_percent": {"C": 72, "H": 26}}, {"branches": 2, "range_cm-1": [634, 640], "kinetic_energy_percent": {"C": 49, "N": 46}}, {"branches": 3, "range_cm-1": [720, 738], "kinetic_energy_percent": {"H": 55, "C": 35}}, {"branches": 3, "range_cm-1": [759, 775], "kinetic_energy_percent": {"C": 55, "N": 18, "H": 15, "S": 12}}, {"branches": 2, "range_cm-1": [789, 794], "kinetic_energy_percent": {"C": 62, "N": 30}}, {"branches": 2, "range_cm-1": [815, 819], "kinetic_energy_percent": {"H": 80, "C": 16}}, {"branches": 1, "range_cm-1": [867, 869], "kinetic_energy_percent": {"H": 70, "C": 27}}, {"branches": 2, "range_cm-1": [991, 997], "kinetic_energy_percent": {"N": 66, "C": 30}}, {"branches": 2, "range_cm-1": [1011, 1012], "kinetic_energy_percent": {"H": 69, "C": 30}}, {"branches": 3, "range_cm-1": [1022, 1030], "kinetic_energy_percent": {"H": 54, "C": 45}}, {"branches": 2, "range_cm-1": [1043, 1055], "kinetic_energy_percent": {"C": 56, "H": 43}}, {"branches": 1, "range_cm-1": [1069, 1072], "kinetic_energy_percent": {"C": 76, "H": 23}}, {"branches": 2, "range_cm-1": [1083, 1090], "kinetic_energy_percent": {"C": 63, "H": 30}}, {"branches": 2, "range_cm-1": [1108, 1118], "kinetic_energy_percent": {"H": 68, "C": 20, "N": 12}}, {"branches": 1, "range_cm-1": [1129, 1138], "kinetic_energy_percent": {"H": 90}}, {"branches": 3, "range_cm-1": [1192, 1226], "kinetic_energy_percent": {"C": 58, "H": 38}}, {"branches": 3, "range_cm-1": [1258, 1267], "kinetic_energy_percent": {"C": 43, "N": 29, "H": 27}}, {"branches": 3, "range_cm-1": [1274, 1298], "kinetic_energy_percent": {"H": 62, "C": 33}}, {"branches": 2, "range_cm-1": [1313, 1322], "kinetic_energy_percent": {"H": 90}}, {"branches": 1, "range_cm-1": [1329, 1337], "kinetic_energy_percent": {"H": 74, "C": 26}}, {"branches": 1, "range_cm-1": [1366, 1370], "kinetic_energy_percent": {"H": 64, "C": 36}}, {"branches": 4, "range_cm-1": [1411, 1439], "kinetic_energy_percent": {"H": 68, "N": 21, "C": 11}}, {"branches": 2, "range_cm-1": [1454, 1456], "kinetic_energy_percent": {"H": 56, "C": 38}}, {"branches": 1, "range_cm-1": [1470, 1474], "kinetic_energy_percent": {"H": 91}}, {"branches": 1, "range_cm-1": [1487, 1491], "kinetic_energy_percent": {"H": 90}}, {"branches": 2, "range_cm-1": [1572, 1578], "kinetic_energy_percent": {"C": 77, "N": 12, "H": 11}}, {"branches": 2, "range_cm-1": [1590, 1600], "kinetic_energy_percent": {"C": 65, "H": 19, "N": 16}}, {"branches": 2, "range_cm-1": [3011, 3017], "kinetic_energy_percent": {"H": 95}}, {"branches": 2, "range_cm-1": [3025, 3032], "kinetic_energy_percent": {"H": 95}}, {"branches": 1, "range_cm-1": [3044, 3046], "kinetic_energy_percent": {"H": 91}}, {"branches": 1, "range_cm-1": [3063, 3065], "kinetic_energy_percent": {"H": 91}}, {"branches": 2, "range_cm-1": [3085, 3089], "kinetic_energy_percent": {"H": 90}}, {"branches": 2, "range_cm-1": [3113, 3115], "kinetic_energy_percent": {"H": 92}}, {"branches": 2, "range_cm-1": [3124, 3127], "kinetic_energy_percent": {"H": 91}}, {"branches": 2, "range_cm-1": [3201, 3201], "kinetic_energy_percent": {"H": 91}}], "zero_point_energy_meV_per_atom": 213.0, "vibrational_free_energy_meV_per_atom": {"50 K": 213, "100 K": 211, "200 K": 206, "298 K": 197, "600 K": 152, "1000 K": 56}, "vibrational_entropy_J_per_K_mol_atoms": {"50 K": 1.4, "100 K": 3.6, "200 K": 7.1, "298 K": 10.1, "600 K": 18.5, "1000 K": 27.3}, "isochoric_heat_capacity_J_per_K_mol_atoms": {"50 K": 2.2, "100 K": 4.0, "200 K": 6.5, "298 K": 8.9, "600 K": 15.1, "1000 K": 19.3}, "isochoric_specific_heat_at_298_K_J_per_g_K": 1.02, "mean_on_site_force_constant_N_per_m": {"C": 771, "H": 225, "N": 580, "S": 297}, "rms_displacement_along_one_axis_at_298_K_Å": null, "rms_displacement_along_one_axis_at_0_K_Å": null, "rms_displacement_by_axis_at_298_K_Å": null}, "structure": {"cell": {"a": 5.301, "b": 7.508, "c": 8.177, "alpha": 85.84, "beta": 85.04, "gamma": 78.4}, "sites": [["C", "2i", 0.011, 0.2853, 0.1635], ["C", "2i", 0.014, 0.7763, 0.1501], ["C", "2i", 0.202, 0.1499, 0.934], ["C", "2i", 0.2191, 0.6705, 0.062], ["C", "2i", 0.3299, 0.2396, 0.4231], ["C", "2i", 0.3662, 0.0371, 0.4703], ["H", "2i", 0.0248, 0.7991, 0.2781], ["H", "2i", 0.2189, 0.0103, 0.566], ["H", "2i", 0.3692, 0.0618, 0.8759], ["H", "2i", 0.3377, 0.965, 0.3638], ["H", "2i", 0.3586, 0.3159, 0.5267], ["H", "2i", 0.3964, 0.607, 0.1181], ["H", "2i", 0.4647, 0.2682, 0.3204], ["N", "2i", 0.2092, 0.639, 0.9049], ["N", "2i", 0.2174, 0.18, 0.0919], ["S", "2i", 0.0077, 0.3423, 0.368]], "relaxed_in": "r²SCAN+rVV10", "starting_structure": "a measured one from the Crystallography Open Database"}, "ground_state": {"method": "r²SCAN+rVV10", "program": "dft", "energy_above_hull_meV_per_atom": 216, "magnetic_order": "none"}, "notes_on_the_results": {"notes": ["The optical frequencies at Γ are without the shift of the longitudinal modes, which takes none above the highest.", "The zone's boundary is listed only where a wave doubles the cell. The softest mode there has 52% of its kinetic energy on C, 23% on S and 20% on N, and moves the atoms mostly along c.", "A mode at Γ or on the zone's boundary is too soft, beside the calculation's noise, to be sure of its frequency or that it's real, so the displacements are unsettled and may be far off, and the sums at 50 to 200 K are less sure than the rest.", "The remaining notes are on the crystal's structure and ground state.", "Its volume ends 7% smaller than in the measured structure from which it began. The calculation leaves out thermal and zero-point expansion."]}, "run_times": {"this_property": ["r²SCAN+rVV10 single point, 433 runs: from 5 s (32 atoms, 64 k-points) to 53 s (64 atoms, 32 k-points) on 16 vCPUs, summing to 1.7 h.", "r²SCAN DFPT permittivity and Born charges with their ground state (32 atoms, 36 k-points, further k-points of its own for the field's response): 9 s on 16 vCPUs (AMD EPYC).", "phonopy, phonon spectrum and thermal properties from given force constants (32 atoms): 52 s on 4 vCPUs (Intel Xeon).", "phonopy, phonon density of states from given force constants (32 atoms): 18 s on 4 vCPUs (Intel Xeon).", "phonopy, phonon dispersion from given force constants (32 atoms): 2 s on 4 vCPUs (Intel Xeon).", "Together these used 27 vCPU-hours."]}}